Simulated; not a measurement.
{"formula": "BiSc2NpO8", "space_group": "Cmmm", "property": "effective masses", "method": {"name": "r²SCAN without spin–orbit coupling or phonons, as the bare bands' conductivity masses, averaged over each edge's carriers at 300 K", "program": "The DFT code and BoltzTraP2 26.3.1", "known_error": "We have no test on magnets or on f bands, whose masses depend strongly on the functional."}, "notes": ["A carrier's mass is the harmonic mean over directions.", "The distance to the next band is the least at one k-point, among the states within 0.1 eV of the edge.", "The moments are held in their order, which a real crystal may have lost at 300 K. Another order, even of nearly the same energy, can halve or double a heavy mass.", "Values are capped at 50 mₑ. A heavier mass is only rough, and the interpolation's noise can make it far too light.", "In reality an actinide's 5f bands are much changed by spin–orbit coupling and by correlation, which are left out, so the figures for any edge that is made of them are only a rough guide.", "The remaining notes are on the crystal's structure and ground state.", "A partly filled 5f shell has several states in r²SCAN, and a calculation can end in one that is up to 0.1 eV per atom above the lowest, with another gap and another ranking of the magnetic orders.", "The ground state's moments on neptunium are the spins alone, without the orbital moments that spin–orbit coupling brings. The real moments on neptunium, and their order, may be quite different, or they may vanish.", "r²SCAN puts the filled 5f levels of neptunium too high and the empty ones too low, so the real gap may be much wider than r²SCAN's, as it was by 1.5 to 2 eV in our tests of three dioxides.", "r²SCAN can choose the wrong magnetic order, or give one to a crystal that really has none."], "caution": "Some of these results are doubtful; see the notes after them.", "structure": {"cell": {"a": 6.953, "b": 6.78, "c": 6.783}, "sites": [["Bi", "2a", 0, 0, 0], ["Sc", "4l", 0, 0.5, 0.2494], ["Np", "2d", 0, 0, 0.5], ["O", "4i", 0, 0.3182, 0], ["O", "4j", 0, 0.3002, 0.5], ["O", "8o", 0.1972, 0, 0.2672]], "relaxed_in": "r²SCAN", "starting_structure": "a calculated one from the Alexandria database"}, "values": {"electron_mass_mₑ": 0.54, "electron_masses_by_direction_mₑ": {"along b": 0.18, "along a": 46, "along c": 49}, "electron_density_of_states_mass_mₑ": 4.3, "effective_density_of_conduction_states_at_300_K_per_cm3": 2.2e+20, "distance_to_the_next_conduction_band_of_its_spin_eV": 1.1, "hole_mass_mₑ": 0.53, "hole_masses_by_direction_mₑ": {"along b": 0.18, "along c": 5.4, "along a": "over 50"}, "hole_density_of_states_mass_mₑ": 4.3, "effective_density_of_valence_states_at_300_K_per_cm3": 2.2e+20, "distance_to_the_next_valence_band_of_its_spin_eV": 0.37}, "ground_state": {"method": "r²SCAN", "program": "dft", "energy_above_hull_meV_per_atom": 77, "magnetic_order": "antiferromagnetic"}, "notes_on_the_results": {"notes": ["Holes: 0.18 mₑ along b, 5.44 along c and 93 along a, with a harmonic mean of 0.53. Their density-of-states mass, with all bands and valleys, is 4.29 mₑ. At the edge's own wavevector, the next band of its spin lies 0.51 eV lower. Among the states within 0.1 eV of the edge, that vertical distance falls to about 0.37 eV.", "The gap of these bands, 0.35 eV, is well under HSE06's, 1.12, so a light band's mass is probably too light.", "The magnetic cell is twice as large as the crystal's primitive cell. That folds the bands, so the next band can be the same one, brought from another wavevector."]}, "run_times": {"this_property": ["r²SCAN single point with band energies, 6 runs (24 atoms, 120 k-points, spin-polarised): from 48 s (bands at 57 k-points) to 2.6 min (bands at 320 k-points) on 16 vCPUs (Intel Xeon), summing to 13 min.", "BoltzTraP2, band interpolation and Boltzmann transport (24 atoms, 6 bands, 807 irreducible k-points): 26 s on 4 vCPUs (AMD EPYC).", "Together these used 3.4 vCPU-hours."]}}